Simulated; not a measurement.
{"formula": "NaCuIn2S4", "space_group": "I-4", "property": "effective masses", "method": {"name": "r²SCAN without spin–orbit coupling or phonons, as the bare bands' conductivity masses, averaged over each edge's carriers at 300 K", "program": "The DFT code and BoltzTraP2 26.3.1"}, "notes": ["A carrier's mass is the harmonic mean over directions.", "The distance to the next band is the least at one k-point, among the states within 0.1 eV of the edge.", "The remaining notes are on the crystal's structure and ground state.", "r²SCAN puts Cu's and Ag's filled d levels too high, so such a compound's gap is typically 0.6 to 1.1 eV too narrow, and can close."], "caution": "Some of these results are doubtful; see the notes after them.", "structure": {"cell": {"a": 5.795, "c": 11.307}, "sites": [["Na", "2a", 0, 0, 0], ["Cu", "2c", 0, 0.5, 0.25], ["In", "2b", 0, 0, 0.5], ["In", "2d", 0, 0.5, 0.75], ["S", "8g", 0.2244, 0.248, 0.3632]], "relaxed_in": "r²SCAN", "starting_structure": "a calculated one, made by putting other elements into a structure from the Materials Project or the Crystallography Open Database and relaxing it with the learned potential PET-OMat"}, "values": {"electron_mass_mₑ": 0.19, "electron_density_of_states_mass_mₑ": 0.18, "effective_density_of_conduction_states_at_300_K_per_cm3": 1.9e+18, "conduction_bottom_at": "Γ", "distance_to_the_next_conduction_band_eV": 1.75, "hole_mass_mₑ": 1.8, "hole_masses_by_direction_mₑ": {"in the ab plane": 2.2, "along c": 1.3}, "hole_density_of_states_mass_mₑ": 1.8, "effective_density_of_valence_states_at_300_K_per_cm3": 6.2e+19, "valence_top_at": "Γ", "distance_to_the_next_valence_band_eV": 0.04}, "ground_state": {"method": "r²SCAN", "program": "dft", "energy_above_hull_meV_per_atom": 52, "magnetic_order": "none"}, "notes_on_the_results": {"notes": ["The gap of these bands, 0.88 eV, is well under HSE06's with spin–orbit coupling, 1.75, so a light band's mass is probably too light."], "on_the_method": {"known_error": "These bands' gap is far from HSE06's, which our tests don't cover, and a light band's mass can then be off by a factor of two or more."}}, "run_times": {"this_property": ["r²SCAN single point with band energies, 2 runs (8 atoms, 128 k-points): 20 s (bands at 39 k-points) and 30 s (bands at 78 k-points) on 4 vCPUs (Intel Xeon).", "r²SCAN single point with band energies, 4 runs (8 atoms, 128 k-points): from 11 s (bands at 248 k-points) to 24 s (bands at 320 k-points) on 16 vCPUs (Intel Xeon), summing to 74 s.", "BoltzTraP2, band interpolation and Boltzmann transport (8 atoms, 4 bands, 522 irreducible k-points): 19 s on 4 vCPUs (AMD EPYC).", "Together these used 24 vCPU-minutes."]}}